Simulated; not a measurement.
{"formula": "Cu3SeS2", "space_group": "Cmcm", "property": "band gap", "method": {"name": "HSE06, without phonons or spin–orbit coupling", "program": "dft", "known_error": "In our tests HSE06 closed several narrow gaps, of up to 0.3 eV, and an optical one of 0.75 eV. A zero can also be false where the real crystal has a lower symmetry."}, "notes": ["The calculation keeps the crystal's symmetry, so it could miss a gap that needs orbitals or charges to order, or atoms to pair."], "structure": {"cell": {"a": 3.843, "b": 6.766, "c": 16.58}, "sites": [["Cu", "4c", 0, 0.1086, 0.25], ["Cu", "8f", 0, 0.1595, 0.6014], ["Se", "4c", 0, 0.7791, 0.25], ["S", "8f", 0, 0.4935, 0.5638]], "relaxed_in": "r²SCAN", "starting_structure": "a calculated one from the Open Quantum Materials Database"}, "values": {"band_gap_eV": 0.0}, "ground_state": {"method": "r²SCAN", "program": "dft", "energy_above_hull_meV_per_atom": 68, "band_gap_eV": 0.0, "magnetic_order": "none"}, "run_times": {"this_property": ["HSE06 single point with band energies (12 atoms, 96 k-points, bands at 5 k-points): 80 s on 16 vCPUs (Intel Xeon).", "HSE06 single point (12 atoms, 96 k-points): 35 s on 16 vCPUs (Intel Xeon).", "Together these used 31 vCPU-minutes."]}}